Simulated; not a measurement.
{"property": "formation energy and charge levels of a defect in a 2D semiconductor or insulator", "host": "monolayer PdS₂ (pentagonal)", "formula": "PdS2", "defect": "an adatom of Bi", "symbol": "Bi_ad", "series": ["Adatoms on monolayer PdS₂, with what is put in changing", "Monolayers with Bi as an adatom, with the host changing"], "method": "Plane-wave PAW DFT in our DFT code, on a free-standing monolayer that repeats only in its plane, with no symmetry and no vibrations. r²SCAN+rVV10 made 116 rough relaxations in a cell of 48 sites at one k-point, from different sites, remade bonds, random moves and net spins, and from the lowest neutral shapes among 120 relaxations in a learned potential. The search had no starts from the learned potential PET-MAD. In 3,051 other cases its starts gave a neutral form over 0.1 eV (4% of a typical gap) below the other first starts' in 1.0%, and such a form of another defect in 2.4%. That test covered only neutral states. r²SCAN+rVV10 relaxed the lowest few at each charge in the main cell of 72 sites at Γ, and HSE06, which has no dispersion here, relaxed the lowest few of those, and each charge's shape at the next. r²SCAN+rVV10 also tried HSE06's lowest. rev-vdW-DF2 relaxed only r²SCAN+rVV10's lowest, or failing that HSE06's. Each of these three functionals has its own lattice, which is held. Forces were brought under 0.025 eV/Å. The charges from −2 to +2 were tried. The screened hybrid is a single point on HSE06's structure. It is r²SCAN with a share of exact exchange that follows the sheet's calculated screening, from 7% at short range to 100% at long range. Spin–orbit coupling is only in the values that name it, which are single points with any moment along the normal. Each listed charge's lowest state in the main cell was tested by our DFT code's search for lower electronic states. A charged cell is corrected to a lone defect by our own form of the dielectric-slab correction (after Komsa and others, Phys. Rev. X 4, 031044), with r²SCAN+rVV10's static polarisabilities and the far atoms' potentials.", "lab_check_and_known_error": "This kind missed its lab check for levels, sites and ionisation energies, and passed it for the type of doping. The levels were measured by tunnelling in Mo and W dichalcogenides on substrates, while these sheets are free, and are themselves uncertain by 0.1 to 0.35 eV. With spin–orbit shifts added, HSE06's one-electron levels missed 21 measured depths by 0.30 eV on average (14% of the gap, against a mark of 10%), mostly by being shallower, and ordered 87% of clearly different pairs rightly. Its charge transition levels missed 12 by 0.29 eV (15%), the screened hybrid's by 0.27 (14%), and both ordered only 55% rightly. HSE06 had the measured type of doping in 24 of 26 cases, and the site, shape or spin in 10 of 14, some of them measured on thicker crystals, and two hosts' ionisation energies missed by 3% on average. Before doubtful measurements were set aside those were 25 of 29, 10 of 15 and, for three hosts, 6%. No formation energy was checked against a measurement. In r²SCAN+rVV10, and mostly in Mo and W dichalcogenides, a cell about twice as large moved formation energies and levels by 0.02 eV on average (under 1% of the mean energy or gap), though a shallow carrier's can move by 0.2. In that functional VASP repeated 49 formation energies to 0.02 eV on average (0.7% of their mean size), and 99 levels to under 0.01 eV (0.3% of the gap). In 59 cases from across this kind, a search with three times the starts found an HSE06 state that was over 0.1 eV lower (4% of a typical gap) at 10 of 195 charges, by up to 0.85 eV, though at none in a Mo or W dichalcogenide.", "definitions": "A defect counts as named while its guests stay near their sites and no other atom leaves its own by most of a bond. Other defects of the same atoms, such as swaps, weren't searched in full. Charge transition levels are thermodynamic, between the lowest shapes and spins found at each charge, and include the weakly screened energy of charging a sheet in vacuum. Of the band gaps, only the screened hybrid's and G₀W₀'s have that energy too, so a level just beyond another method's edge (a negative depth) can be inside a free sheet's gap. The screened hybrid's depths can be a few tenths of an eV too large, as its gap is mostly wider than G₀W₀'s and lacks spin–orbit coupling. A substrate or a dielectric would narrow the gap, and make donors and acceptors shallower. A carrier spreads over the cell if its mean weight on the outer half of the atoms is over 60% of that on all. A charge that is only such a carrier isn't counted, and a method that doesn't hold a charge has no value for its levels. A defect that is positive at mid-gap acts as a donor, and one that is negative as an acceptor, while a neutral one may still be a deep trap. There two charges are given where a level lies within 0.1 eV, and a neutral defect's spread carrier counts as given up. The screening length is 2π times the in-plane polarisability. One-electron levels are Kohn–Sham eigenvalues above that method's valence band, aligned by the far atoms with no charge correction. They're among the ten bands on either side of the last filled one, less those that spread over the cell. Without spin or spin–orbit coupling each holds two electrons. HSE06's solid reservoirs have r²SCAN+rVV10's cells, which are scaled to its own minimum unless they hold layers, chains or molecules. In a limit that is rich in one of the host's elements, the monolayer sets the other's, and no further compound is considered. A method in which the monolayer is unstable against its elements has no such limits. Heights count from the bent sheet, and nearest atoms are in Å from the defect's middle, with z along the normal. Moments are Hirshfeld's. A small v is a vacancy.", "notes": ["HSE06 suits metals poorly, so its formation energies that rest on metallic Pd are less sure, though the levels don't rest on that. In HSE06, r²SCAN+rVV10 and rev-vdW-DF2 that metal has a cohesion of about 3.0, 4.4 and 4.0 eV an atom.", "Bi_ad(-1) bends or strains the whole cell, so its energy depends on the cell's size.", "Bi_ad(-1) ended with another shape in rev-vdW-DF2 than it started with.", "In r²SCAN+rVV10 the level to the charge +2 lies well inside the valence band, and isn't listed.", "At the charge -2, r²SCAN+rVV10 didn't hold a further electron at the defect."], "host_values": {"lattice_constants_Å": {"HSE06": [5.427, 5.524], "r²SCAN+rVV10": [5.407, 5.526], "rev-vdW-DF2": [5.435, 5.551]}, "bonds_in_HSE06_Å": {"S–S": [2.08], "Pd–S": [2.31, 2.32]}, "band_gap_eV": {"HSE06": 2.19, "screened hybrid": 2.76, "r²SCAN+rVV10": 1.44, "rev-vdW-DF2": 1.3, "r²SCAN+rVV10 with spin–orbit coupling": 1.41, "G₀W₀ from r²SCAN, on HSE06's structure": 2.49}, "valence_band_from_the_vacuum_eV": {"HSE06": -6.2, "screened hybrid": -6.53, "r²SCAN+rVV10": -5.75, "rev-vdW-DF2": -5.78, "r²SCAN+rVV10 with spin–orbit coupling": -5.75}, "static_screening_length_in_r²SCAN+rVV10_Å": 24.8, "formation_energy_eV_per_formula_unit": {"HSE06": -1.29, "r²SCAN+rVV10": -0.65, "rev-vdW-DF2": -0.58}}, "formation_energy_when_neutral_eV": {"caution": "Some of these results are doubtful; see the notes after them.", "from solid Bi (R-3m)": {"HSE06": 1.32, "r²SCAN+rVV10": 1.11, "rev-vdW-DF2": 1.07}, "notes_on_the_results": {"caution": ["In HSE06 the neutral adatom has moved one of the sheet's atoms 1.2 Å off its site, so this isn't a plain adatom's value."]}}, "energy_released_as_the_free_neutral_atom_joins_the_sheet_eV": {"HSE06": 0.98, "r²SCAN+rVV10": 1.43, "rev-vdW-DF2": 1.71}, "charge_with_the_Fermi_level_at_mid_gap": {"HSE06": "0", "screened hybrid": "0", "r²SCAN+rVV10": "0", "rev-vdW-DF2": "0"}, "charges_stable_within_the_gap": {"HSE06": [1, 0], "screened hybrid": [1, 0, -1]}, "charge_transition_levels": [{"transition": "(+1/0)", "caution": "Some of these results are doubtful; see the notes after them.", "from_the_vacuum_eV": {"HSE06": -5.75, "screened hybrid": -5.76, "r²SCAN+rVV10": -5.63, "rev-vdW-DF2": -5.69, "r²SCAN+rVV10 with spin–orbit coupling": -5.71}, "above_the_valence_band_eV": {"HSE06": 0.45, "screened hybrid": 0.77, "r²SCAN+rVV10": 0.12, "rev-vdW-DF2": 0.09, "r²SCAN+rVV10 with spin–orbit coupling": 0.03}, "below_the_conduction_band_eV": {"HSE06": 1.74, "screened hybrid": 1.99, "r²SCAN+rVV10": 1.32, "rev-vdW-DF2": 1.2, "r²SCAN+rVV10 with spin–orbit coupling": 1.38}, "notes_on_the_results": {"caution": ["In HSE06 the neutral adatom has moved one of the sheet's atoms 1.2 Å off its site, so this isn't a plain adatom's value."]}}, {"transition": "(0/-1)", "caution": "Some of these results are doubtful; see the notes after them.", "from_the_vacuum_eV": {"HSE06": -3.92, "screened hybrid": -3.97, "r²SCAN+rVV10": -4.02, "rev-vdW-DF2": -4.45, "r²SCAN+rVV10 with spin–orbit coupling": -4.11}, "above_the_valence_band_eV": {"HSE06": 2.28, "screened hybrid": 2.56, "r²SCAN+rVV10": 1.73, "rev-vdW-DF2": 1.33, "r²SCAN+rVV10 with spin–orbit coupling": 1.63}, "below_the_conduction_band_eV": {"HSE06": -0.1, "screened hybrid": 0.2, "r²SCAN+rVV10": -0.29, "rev-vdW-DF2": -0.03, "r²SCAN+rVV10 with spin–orbit coupling": -0.22}, "notes_on_the_results": {"caution": ["In HSE06 the neutral adatom has moved one of the sheet's atoms 1.2 Å off its site, so this isn't a plain adatom's value."]}}], "agreement_of_the_methods": "HSE06, r²SCAN+rVV10 and rev-vdW-DF2 agree on the sign of the formation energy from the elements, and span 0.25 eV, or 19% of the largest. HSE06, screened hybrid, r²SCAN+rVV10 and rev-vdW-DF2 agree on its charge at mid-gap. From the vacuum, the 4 functionals' (+1/0) levels span 0.13 eV, or 6% of HSE06's gap. From the vacuum, the 4 functionals' (0/-1) levels span 0.53 eV, or 24% of HSE06's gap.", "states": [{"charge": 1, "method": "HSE06", "net_spin_μB": 0, "structure": "One S lies 0.98 Å outwards and 0.62 Å sideways from a site of S, with 2 Pd at 2.38 Å and 1 Bi at 2.48 Å. From it, that site's other neighbours are 1 S at 3.47 Å. One Bi lies 1.07 Å beyond the sheet's outer plane of atoms, in line with a site of S on the sheet's far side along the normal, with 2 S at 2.48 and 2.52 Å and 2 Pd at 2.78 and 2.86 Å. The sheet bends by 0.5 Å across the cell.", "Bader_charges_e": ["S -0.57", "Bi +1.22"], "one_electron_levels_in_the_gap_eV": {"HSE06": ["1.14: empty, 42% on Bi, 29% on Pd, 29% on S", "1.83: empty, 55% on S, 42% on Pd", "2.05: empty, 54% on S, 46% on Pd"], "r²SCAN+rVV10 with spin–orbit coupling": ["0.54 (×2): empty", "1.15 (×2): empty", "1.30 (×2): empty"]}, "charge_correction_eV": 0.79, "nearest_atoms": ["S 0.77 -0.68 1.90", "Bi -1.04 1.01 1.81", "S -0.88 0.91 -0.70", "Pd -0.18 -2.54 0.72", "Pd 2.45 0.24 0.48", "Pd -3.05 0.30 0.03", "Pd -0.30 3.09 -0.01", "S 1.99 -3.23 1.11", "S -2.30 -1.88 -0.13", "S 2.93 -1.91 -0.21", "S 1.84 2.47 0.86", "S -3.62 2.51 0.44"]}, {"charge": 0, "method": "HSE06", "net_spin_μB": 1, "structure": "One S lies 1.00 Å outwards and 0.73 Å sideways from a site of S, with 2 Pd at 2.37 and 2.39 Å and 1 Bi at 2.50 Å. From it, that site's other neighbours are 1 S at 3.33 Å. One Bi lies 1.40 Å beyond the sheet's outer plane of atoms, in line with a site of S on the sheet's far side along the normal, with 2 S at 2.50 and 2.57 Å and 2 Pd at 2.99 and 3.16 Å. The sheet bends by 0.5 Å across the cell.", "largest_moments_μB": ["Bi 0.64", "Pd 0.08", "Pd 0.06"], "Bader_charges_e": ["S -0.57", "Bi +0.87"], "one_electron_levels_in_the_gap_eV": {"HSE06": ["0.67: up, filled, 50% on Bi, 26% on S, 24% on Pd", "1.92: down, empty, 36% on Bi, 33% on S, 30% on Pd"], "r²SCAN+rVV10 with spin–orbit coupling": ["0.52: filled", "1.13: empty"]}, "nearest_atoms": ["S 0.81 -0.71 2.06", "Bi -1.03 0.96 2.33", "S -0.92 0.97 -0.24", "Pd 2.41 0.30 0.64", "Pd -0.20 -2.48 0.81", "S 1.96 -3.20 1.16", "Pd -3.11 0.39 0.25", "S -2.33 -1.78 -0.02", "Pd -0.38 3.17 0.16", "S 2.89 -1.84 -0.12", "S 1.76 2.54 0.98", "S -3.68 2.59 0.63"]}, {"charge": -1, "method": "HSE06", "net_spin_μB": 0, "structure": "One S lies 1.01 Å outwards and 0.78 Å sideways from a site of S, with 2 Pd at 2.35 and 2.39 Å and 1 Bi at 2.48 Å. From it, that site's other neighbours are 1 S at 3.24 Å. One Bi lies 1.59 Å beyond the sheet's outer plane of atoms, in line with a site of S on the sheet's far side along the normal, with 2 S at 2.48 and 2.58 Å and 2 Pd at 3.21 and 3.26 Å. The sheet bends by 0.6 Å across the cell.", "Bader_charges_e": ["S -0.57", "Bi +0.58"], "one_electron_levels_in_the_gap_eV": {"HSE06": ["0.09: filled, 71% on S, 29% on Pd", "0.18: filled, 69% on S, 30% on Pd", "1.60: filled, 48% on Bi, 29% on S, 23% on Pd"], "r²SCAN+rVV10 with spin–orbit coupling": ["0.04 (×2): filled", "0.17 (×2): filled", "1.14 (×2): filled"]}, "charge_correction_eV": 0.71, "nearest_atoms": ["S 0.78 -0.73 2.16", "Bi -0.95 0.98 2.65", "S -1.01 0.98 0.07", "Pd 2.35 0.27 0.74", "Pd -0.24 -2.48 0.87", "S 1.92 -3.21 1.18", "S -2.38 -1.75 0.07", "S 2.83 -1.83 -0.08", "S 1.67 2.53 1.10", "Pd -3.19 0.41 0.42", "Pd -0.46 3.19 0.30"], "next_states_found": [{"higher_by_eV": {"HSE06": 0.15}, "net_spin_μB": 0, "structure": "One S lies 0.96 Å outwards and 0.48 Å sideways from a site of S, with 2 Pd at 2.33 and 2.36 Å and 1 Bi at 2.62 Å. From it, that site's other neighbours are 1 S at 3.62 Å. One Bi lies 0.82 Å beyond the sheet's outer plane of atoms, in a hollow, with 3 S at 2.58, 2.62 and 2.79 Å and 3 Pd at 2.62, 3.31 and 3.42 Å. Of the host's atoms, these have drawn apart: Pd–S from 2.32 to 3.81 Å. The sheet bends by 1.0 Å across the cell."}, {"higher_by_eV": {"HSE06": 0.28}, "net_spin_μB": 2, "structure": "One S lies 0.96 Å outwards and 0.65 Å sideways from a site of S, with 2 Pd at 2.38 Å and 1 Bi at 2.50 Å. From it, that site's other neighbours are 1 S at 3.38 Å. One Bi lies 1.28 Å beyond the sheet's outer plane of atoms, in line with a site of S on the sheet's far side along the normal, with 2 S at 2.50 and 2.59 Å and 2 Pd at 2.83 and 3.09 Å. The sheet bends by 0.6 Å across the cell."}]}], "lowest_neutral_shapes_of_the_search": [{"method": "r²SCAN+rVV10, roughly, in the small cell", "above_the_lowest_eV": 0.0, "net_spin_μB": 1, "structure": "One S lies 0.98 Å outwards and 0.69 Å sideways from a site of S, with 2 Pd at 2.38 and 2.40 Å and 1 Bi at 2.51 Å. From it, that site's other neighbours are 1 S at 3.35 Å. One Bi lies 1.33 Å beyond the sheet's outer plane of atoms, in line with a site of S on the sheet's far side along the normal, with 2 S at 2.51 and 2.61 Å and 2 Pd at 2.90 and 3.07 Å. The sheet bends by 0.4 Å across the cell."}, {"method": "r²SCAN+rVV10, roughly, in the small cell", "above_the_lowest_eV": 0.35, "net_spin_μB": 1, "structure": "One S lies 0.98 Å outwards and 0.48 Å sideways from a site of S, with 2 Pd at 2.37 Å and 1 Bi at 2.58 Å. From it, that site's other neighbours are 1 S at 3.63 Å. One Bi lies 0.82 Å beyond the sheet's outer plane of atoms, in a hollow, with 3 S at 2.58 (×2) and 2.82 Å and 3 Pd at 2.74, 3.11 and 3.43 Å. Of the host's atoms, these have drawn apart: Pd–S from 2.33 to 3.62 Å. The sheet bends by 0.7 Å across the cell."}, {"method": "r²SCAN+rVV10, roughly, in the small cell", "above_the_lowest_eV": 0.96, "net_spin_μB": 1, "structure": "One Bi lies 1.46 Å beyond the sheet's outer plane of atoms, in line with a site of S on the sheet's far side along the normal, with 1 S at 2.62 Å and 2 Pd at 2.63 and 3.00 Å. Of the host's atoms, these have drawn apart: Pd–S from 2.33 to 3.42 Å. The sheet bends by 0.5 Å across the cell."}, {"method": "r²SCAN+rVV10, roughly, in the small cell", "above_the_lowest_eV": 1.07, "net_spin_μB": 1, "structure": "One Bi lies 2.02 Å beyond the sheet's outer plane of atoms, in line with a site of S on the sheet's far side along the normal, with 1 S at 2.56 Å and 1 Pd at 3.41 Å."}], "run_times": ["r²SCAN+rVV10 single point in our DFT code (48 atoms): 17 s on 4 vCPUs (AMD EPYC).", "r²SCAN+rVV10 rough relaxations of the search, up to eight in turn, in our DFT code, 21 runs (49 atoms): 66 to 2,513 s each on 4 vCPUs (AMD EPYC 9755).", "relaxations with a learned potential, and not DFT (49 atoms): 5 s on one shared H100.", "r²SCAN+rVV10 single point in our DFT code, 5 runs (72 to 73 atoms): 18 to 77 s each on 16 vCPUs (AMD EPYC, AMD EPYC 9755, Intel Xeon 6975P-C).", "r²SCAN+rVV10 relaxation in our DFT code, 13 runs (73 atoms): 75 to 388 s each on 16 vCPUs (AMD EPYC 9755, Intel Xeon 6975P-C).", "HSE06 single point in our DFT code (72 atoms): 10 s on one H200.", "HSE06 relaxation in our DFT code, 9 runs (73 atoms): 11 to 46 s each on one H100.", "HSE06 search for a lower electronic state in our DFT code, 3 runs (73 atoms): 23 to 43 s each on one H100.", "r²SCAN+rVV10 search for a lower electronic state in our DFT code, 3 runs (73 atoms): 205 to 365 s each on 16 vCPUs (AMD EPYC 9755, Intel Xeon Platinum 8488C).", "screened hybrid single point in our DFT code (72 atoms): 20 s on one H100.", "screened hybrid single point with a search for a lower electronic state in our DFT code, 3 runs (73 atoms): 29 to 59 s each on one H100.", "rev-vdW-DF2 single point in our DFT code (72 atoms): 16 s on 16 vCPUs (AMD EPYC).", "rev-vdW-DF2 relaxation with a search for a lower electronic state in our DFT code, 3 runs (73 atoms): 93 to 169 s each on 16 vCPUs (AMD EPYC 9755).", "r²SCAN+rVV10 spin–orbit single point in our DFT code (72 atoms): 13 s on one H100.", "r²SCAN+rVV10 spin–orbit single point with a search for a lower electronic state in our DFT code, 3 runs (73 atoms): 14 to 22 s each on one H100."]}